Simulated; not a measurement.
{"formula": "La2GeBr2", "space_group": "R-3m", "property": "effective masses", "method": {"name": "r²SCAN+rVV10 without spin–orbit coupling or phonons, as the bare bands' conductivity masses, averaged over each edge's carriers at 300 K", "program": "The DFT code and BoltzTraP2 26.3.1", "known_error": "In our tests against HSE06 with spin–orbit coupling, r²SCAN's mean masses were 8% off for the electrons of 12 semiconductors and 13% off for the holes of nine, which were mostly too light."}, "notes": ["A carrier's mass is the harmonic mean over directions.", "The distance to the next band is the least at one k-point, among the states within 0.1 eV of the edge.", "Spin–orbit coupling splits a degenerate valence top, and can make the holes' density-of-states mass lighter.", "Coordinates of k are in the reciprocal axes of the conventional cell."], "caution": "The crystal's structure or ground state is in some doubt; see the notes after the results.", "structure": {"cell": {"a": 4.405, "c": 29.818}, "sites": [["La", "6c", 0, 0, 0.3905], ["Ge", "3a", 0, 0, 0], ["Br", "6c", 0, 0, 0.2169]], "relaxed_in": "r²SCAN+rVV10", "starting_structure": "a calculated one from the Alexandria database"}, "values": {"electron_mass_mₑ": 0.48, "electron_masses_by_direction_mₑ": {"in the ab plane": 0.33, "along c": 7.5}, "electron_density_of_states_mass_mₑ": 2.0, "effective_density_of_conduction_states_at_300_K_per_cm3": 7.3e+19, "conduction_bottom_at": "zone-boundary point k = (0, 0.5, 1)", "distance_to_the_next_conduction_band_eV": 1.51, "hole_mass_mₑ": 1.7, "hole_masses_by_direction_mₑ": {"in the ab plane": 1.2, "along c": 25}, "hole_density_of_states_mass_mₑ": 5.5, "effective_density_of_valence_states_at_300_K_per_cm3": 3.2e+20, "valence_top_at": "Γ", "distance_to_the_next_valence_band_eV": 0.0}, "ground_state": {"method": "r²SCAN+rVV10", "program": "dft", "energy_above_hull_meV_per_atom": 0, "magnetic_order": "none"}, "notes_on_the_results": {"notes": ["Two bands meet at the valence top, to within 5 meV.", "The remaining notes are on the crystal's structure and ground state.", "At its size, the gap in r²SCAN+rVV10 is typically 20 to 40% too narrow, by our tests, and can be under half the real one."]}, "run_times": {"this_property": ["r²SCAN+rVV10 single point with band energies, 2 runs (5 atoms, 196 k-points): 8 s (bands at 1 k-point) and 9 s (bands at 48 k-points) on 4 vCPUs (Intel Xeon).", "r²SCAN+rVV10 single point with band energies, 5 runs (5 atoms, 196 k-points): from 7 s (bands at 257 k-points) to 13 s (bands at 320 k-points) on 16 vCPUs (Intel Xeon), summing to 44 s.", "BoltzTraP2, band interpolation and Boltzmann transport (5 atoms, 3 bands, 756 irreducible k-points): 36 s on 4 vCPUs (AMD EPYC).", "Together these used 15 vCPU-minutes."]}}